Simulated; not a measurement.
{"formula": "Na3Ag3HgCl8", "space_group": "R-3m", "property": "orbital make-up of the electronic states", "method": {"name": "r²SCAN, with Löwdin's projections of the states", "program": "our DFT code", "known_error": "In our tests on 61 crystals, our DFT code and VASP agreed within 0.05 eV on a centre and 1 point on a share nine times in ten, but another choice of orbitals often changes a share by 10 to 60% of itself, and typically moves a centre by 0.1 eV, or by 0.3 for an early metal's d and 0.7 for a metal's p."}, "notes": ["Our DFT code projects the states on free atoms' orbitals, made orthogonal by Löwdin's method, and our own script averages over energy, so counts and shares are approximate.", "A shell's centre is the mean energy of the middle 80% of its filled states, over all its element's atoms, and its marks are the means around their 10% and 90% points. Its count includes its share of the bonds, so a formally empty shell has one too.", "Energies are from the valence-band top, and states are counted down to −12 eV, or −17 for Hg 5d and Cl 3p. A shell may have gaps between its marks, so its centre is a mean and needn't be a level. Weight in a distant band can pull a mark far out, and the centre too.", "The shares of the highest filled and the lowest empty state are means over any states that are degenerate with them. Those within 0.3 eV can differ, since a flatter band nearby can outweigh that state.", "These states are calculated without spin–orbit coupling, which would split Hg 5d.", "The remaining notes are on the crystal's structure and ground state.", "r²SCAN puts Cu's and Ag's filled d levels too high, so such a compound's gap is typically 1 to 2 eV too narrow, and can close."], "caution": "Some of these results are doubtful; see the notes after them.", "values": {"filled_shells": {"Ag 4d": {"electrons_per_atom": 9.9, "centre_eV": -1.42, "lower_mark_eV": -3.1, "upper_mark_eV": -0.2}, "Hg 5d": {"electrons_per_atom": 10.0, "centre_eV": -5.75, "lower_mark_eV": -6.0, "upper_mark_eV": -3.9}, "Cl 3p": {"electrons_per_atom": 5.7, "centre_eV": -2.43, "lower_mark_eV": -3.7, "upper_mark_eV": -0.5}}, "shares_within_0.3_eV_of_the_valence_band_top_percent": {"Ag 4d": 55, "Cl 3p": 43, "the rest": 2}, "shares_within_0.3_eV_of_the_conduction_band_bottom_percent": {"Cl 3p": 30, "Ag 4d": 1, "the rest": 69}, "shares_of_the_highest_filled_state_percent": {"Ag 4d": 54, "Cl 3p": 45, "the rest": 1}, "shares_of_the_lowest_empty_state_percent": {"Cl 3p": 26, "Ag 4d": 1, "the rest": 73}}, "structure": {"cell": {"a": 7.943, "c": 19.138}, "sites": [["Na", "9d", 0.5, 0, 0.5], ["Ag", "9e", 0.5, 0, 0], ["Hg", "3b", 0, 0, 0.5], ["Cl", "6c", 0, 0, 0.2498], ["Cl", "18h", 0.1595, 0.8405, 0.5816]], "relaxed_in": "r²SCAN", "starting_structure": "a calculated one from the Alexandria database"}, "ground_state": {"method": "r²SCAN", "program": "our DFT code", "energy_above_hull_meV_per_atom": 11, "magnetic_order": "none"}, "notes_on_the_results": {"notes": ["The rest of the states lies in shells that aren't named, such as most elements' outer s, or in no orbital, as between the atoms. At the conduction-band bottom it is so large that the named shells are a poor description. Most metals' empty p shells aren't projected on, so their neighbours' counts and shares take in part of that weight.", "The remaining notes are on the crystal's structure and ground state.", "The crystal's relaxation began in space group C2/m with 15 atoms in the primitive cell, and ended within 0.03 Å of the higher symmetry of space group R-3m."]}, "run_times": {"this_property": ["Our DFT code, r²SCAN single point with density of states (15 atoms, 4×4×4 k-mesh, 9×9×9 k-mesh for the density of states): 28 s on 16 vCPUs (Intel Xeon)."]}}